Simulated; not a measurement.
{"defect": "a vacancy of N", "passivant": "O", "place": "1.5 Å into the Al₀.₂₅Ga₀.₇₅N from interface 1, the Ga face, (0001), of Al₀.₂₅Ga₀.₇₅N under Al₂O₃", "stack": "Al₂O₃ on Al₀.₂₅Ga₀.₇₅N(0001)", "series": ["the passivants of one N vacancy (at N122, a vacancy of N) in a stack of Al₂O₃ on Al₀.₂₅Ga₀.₇₅N(0001), by the passivant"], "model": "The clean cell has 285 atoms and is 11.5 × 11.5 Å in the plane. It repeats 13 Å of Al₀.₂₅Ga₀.₇₅N and 11 Å of amorphous Al₂O₃, with no vacuum. The cell is a periodic stack of 13 Å of Al₀.₂₅Ga₀.₇₅N(0001), at GaN's r²SCAN lattice in the plane, and 11 Å of amorphous Al₂O₃, of about 3.2 g/cm³. The alloy's Al atoms lie at random, while its band edges are those of an ordered crystal. The channel's two faces have 12 N–Al, 10 Ga–O, 4 Al–O, 3 N–H and 1 Ga–H bonds. The film has just enough oxygen to close every shell. The learned potentials NEP89 and PET-MAD melted the film and cooled it over about 110 ps, with restraints that kept the faces' chosen bonds, the layers and a small dipole, and hindered its crystallising. It was chosen from several such quenches for a clean gap and a weak field in the channel, in r²SCAN, as Al₂O₃ on GaN(0001), whose elements were then changed. r²SCAN made and undid 24 defects in it, to let it settle, and relaxed its atoms and its period. A real interface has many local structures, and this is only one model. The disorder of so small a cell leaves a built-in field of about 0.6 V/nm in the film, in HSE06, which shifts its levels with depth. The Al₂O₃ has partly ordered, following the crystal, with its O in five planes, so it is no true glass, though its band edges are taken as the glass's.", "method": "Plane-wave PAW DFT in our DFT code, with waves that fade out about a cutoff of 510 eV and end at 561, the one k-point (¼, ¼, ¼) and 0.01 eV of Gaussian smearing. The meta-GGA r²SCAN and the screened hybrid HSE06 each relaxed all the atoms, at a fixed lattice. The learned potential PET-MAD, which knows no charge, relaxed 86 starts of the bare defect and 50 with the passivant, and proposed their forms. Rough neutral single points, and then the relaxed states' orbitals, suggested which charges could be stable with the Fermi level between about -0.2 and 5.2 eV on HSE06's scale below. No charge past ±4 was tried, nor past ±2 in a cell that differs from the clean one only by an O atom or an added H. r²SCAN relaxed the likeliest forms, and any that were built by rule, with the charge +3, +2, +1, 0, −1, −2, −3 or −4 when bare and +1 or 0 with the passivant. In each charge that the bare defect or the passivated one held, it also relaxed any new form among the lowest two that another learned potential found from those forms and 32 or more distortions. For the bare and the passivated defect that search had two rounds, whose starts and forms are counted together, repeats included. The second had more and other distortions, and handed up to twice as many forms to r²SCAN. The search also started again from lower forms that other searches of this cell had reached. The bare defect's new moves were then tried in the passivated cell too. In the end, in the model of the images, one Gaussian and its dipole were replaced, unless that gave a lower energy, by three Gaussian charges of either sign, at the defect's centre and 4 Å above and below it, which add up to its own and are fitted to the far atoms' potential. The forms were then ranked again. HSE06 relaxed the lowest of them, and further starts. Each charge's lowest state was then solved again with a free spin and a search for lower electronic states. A charge counts only if it stays at the defect, and its periodic images are removed by this study's own solution of Komsa and Pasquarello's model for layered dielectrics. The single points are only of the charges that HSE06 holds. So small a cell can't show a shallow level. A layer's band edges are calculated apart, in the same functional on a k-mesh, and lined up by the potential at its inner atoms. They are the bulk material's, and lack a thin layer's confinement, though a monolayer's are those of the lone sheet. A crystal's have r²SCAN's shift from spin–orbit coupling, which nothing else has, and a glass's lie in the tails of its bands. No energy has vibrations or temperature.", "known_errors": "Against 10 measured activation energies of H₂'s reaction with dangling bonds and of the H's loss, with zero-point terms, HSE06 was 0.35 eV off on average (16% of their size). That missed our marks, but beat predicting no change between like cases. The others' mean misses were: HISS 0.36 eV (17%), r²SCAN 0.39 eV (18%). At the Si and Ge of a channel, its barriers counted from H₂ in the gas were on average 0.33 eV too low (21%), and its energies to free an H atom 0.48 eV too high (18%). Some of the measured barriers count from H₂ dissolved in the oxide, which could move that first error by 0.1 eV (6%) either way. Those are all in Si, SiGe, SiC or SiO₂, and no other material's, passivant's or step's energy was checked. r²SCAN's anharmonic X–H stretches were on average 2.6% from 12 measured ones, some of them on free surfaces. That failed our check, as it did no better between like cases than predicting no change. Against 10 measured levels of dangling bonds at Si and SiC under SiO₂, HSE06 was 0.58 eV off on average (28% of the gap). That failed our check, as it did no better between like cases than predicting no change. On Si its +1/0 levels were on average 0.31 eV too low (28%), and its 0/−1 levels 0.13 eV too high (12%). On SiC those of a C adatom over a second-layer C, which may not be the measured centre, were 2.01 eV too high (62%). On the hollow site, which was tried afterwards, its +1/0 level was 0.43 eV too low (13%), and its 0/−1 level 0.92 eV too high (28%). Against 46 measured levels of main-group defects in bulk crystals, placed in the middle of such stacks' channels, HSE06 gave a value for 43, and was 0.13 eV off on average (7% of the gap). That missed our marks, but beat predicting no change between like cases. Against 24 measured levels of transition metals placed likewise, HSE06 was 0.18 eV off on average (13% of the gap). That passed our check. Against 9 measured levels in insulators, which are less surely assigned, HSE06 gave a value for 7, and was 0.54 eV off on average (8% of the insulator's calculated gap), mostly too low. That missed our marks, but beat predicting no change between like cases. Against 36 measured valence offsets at insulators, HSE06 was 0.73 eV off on average (36% of their size), mostly too low. That missed our marks, but beat predicting no change between like cases. HSE06's isotropic hyperfine couplings were a median of 22% from 9 measured ones. That missed our marks, but beat predicting no change between like cases. This stack's HSE06 barrier for holes from Al₀.₂₅Ga₀.₇₅N into amorphous Al₂O₃, at its (0001) face, is 0.77 eV (77%) under the median of 2 laboratories' measurements. This stack's HSE06 barrier for electrons from Al₀.₂₅Ga₀.₇₅N into amorphous Al₂O₃, at its (0001) face, is 0.64 eV (30%) under one laboratory's measurement. A 4×4 k-mesh moved r²SCAN's formation energies of seven defects by up to 0.03 eV (about 1%) in a stack on Si that is 12 Å wide, and a Si vacancy's by 0.18 eV (about 5%) in one of 11 Å. The search for forms had one round unless the method says two, and it can miss a lower one, above all in a glass. After one round, a harder search put some charge over 0.1 eV lower in r²SCAN in 18 of 70 random defects, by 0.55 eV on average (19% of those formation energies) and up to 1.3. After two, a third round did so in 8 of 50 others, by 0.47 eV on average (23% of those formation energies) and up to 1.0. A state with fewer than two unpaired electrons had our DFT code's light search for lower electronic states, and its standard one lowered none of 180 such states. In 139 defects, VASP's r²SCAN levels on the same structures differed by 0.02 eV on average (0.8% of the first layer's HSE06 gap). In 73 cases drawn at random, a wider search from another seed found a passivated form over 0.1 eV lower in r²SCAN for 21, by up to 3.44 eV (74% of its binding energy). In 69 cases, VASP's r²SCAN binding energy on the same structures differed by 0.03 eV on average (0.5%).", "notes": ["At a level outside the gap of Al₀.₂₅Ga₀.₇₅N, one of the two charges would in time give its carrier to those bands. It stays at the defect here, since this thin cell's gap is wider or its own atoms hold it.", "Bare: In HSE06's charge +3, +2 and +1 a neighbouring O has moved into the vacant site and left its own, which makes another defect. So a level between such a charge and another joins two different defects.", "Bare: In HSE06 these atoms have left their sites in the clean stack, by up to 2.6 Å: in charge +3, O181. The energies and levels of such a charge include that rearrangement.", "With the passivant: In charge +1 the atoms ended in different forms in HSE06 and r²SCAN, so part of their difference is one of structure."], "conventions": "Edges, levels and orbitals count from each functional's own valence edge of Al₀.₂₅Ga₀.₇₅N, where that layer comes nearest to the bare defect. A built-in field makes that edge vary with depth, which moves any energy that changes the charge. A binding energy is what it takes to remove the passivant, and a reaction energy is negative where passivation gives energy off. An energy at an edge or at mid-gap has the Fermi level there in Al₀.₂₅Ga₀.₇₅N, and each defect in its lowest held charge. Atoms keep their numbers in the clean stack, added ones follow those, and z runs across the layers. Each near atom is at its periodic image nearest the defect, so a bond may cross the cell's edge. An IAO charge is an atom's charge in our DFT code's intrinsic atomic orbitals.", "band_edges_eV": {"HSE06": {"Al₀.₂₅Ga₀.₇₅N": {"valence": 0.0, "conduction": 3.71}, "amorphous Al₂O₃": {"valence": -0.22, "conduction": 5.22}}, "HISS": {"Al₀.₂₅Ga₀.₇₅N": {"valence": 0.0, "conduction": 4.6}, "amorphous Al₂O₃": {"valence": -0.44, "conduction": 6.07}}, "TASK": {"Al₀.₂₅Ga₀.₇₅N": {"valence": 0.0, "conduction": 3.67}, "amorphous Al₂O₃": {"valence": -0.07, "conduction": 6.05}}, "r²SCAN": {"Al₀.₂₅Ga₀.₇₅N": {"valence": 0.0, "conduction": 2.89}, "amorphous Al₂O₃": {"valence": 0.03, "conduction": 4.41}}, "G₀W₀ from HSE06, in the bulk crystal, on HSE06's scale, with no like correction to the defect's levels": {"known_error": "G₀W₀'s edges aren't shown to be better than the hybrids'. It has no vertex terms or vibrations, its gap of Si is 1.41 eV, or 26% over the 1.12 measured at room temperature, and a start from r²SCAN made seven crystals' gaps 6 to 15% narrower.", "Al₀.₂₅Ga₀.₇₅N": {"valence": -0.83, "conduction": 3.65}}}, "binding_energy_eV": {"against a free O atom": {"with both in charge +1": {"HSE06": 7.34, "HISS": 7.52, "r²SCAN": 7.68}, "with both in charge 0": {"HSE06": 7.32, "HISS": 7.5}, "with both in charge −1": {"HSE06": 7.09, "HISS": 7.33}, "at the valence edge": {"HSE06": 3.09, "HISS": 2.27, "r²SCAN": 4.67}, "at mid-gap": {"HSE06": 6.81, "HISS": 6.87, "r²SCAN": 7.56}, "at the conduction edge": {"HSE06": 7.33, "HISS": 7.33, "r²SCAN": 7.68}}}, "reaction_energy_at_mid-gap_eV": {"exchanging atoms with O₂ molecules": {"HSE06": -4.09, "HISS": -4.34, "r²SCAN": -4.74}, "from H₂O, giving off H₂": {"HSE06": -1.48, "HISS": -1.58, "r²SCAN": -2.25}}, "effect on the gap of Al₀.₂₅Ga₀.₇₅N": {"bare, it has a deep level in the gap; with the passivant, it has the charge +1 across the gap, as a fixed charge or an ionised donor": ["HSE06", "r²SCAN"], "bare, it has a deep level in the gap; with the passivant, it has a deep level in the gap": ["HISS", "TASK"]}, "lowest_held_charges_as_the_Fermi_level_rises_through_that_gap": {"bare": {"HSE06": ["+3", "+1", "−1"], "HISS": ["+3", "+1", "−1"], "TASK": ["+3", "+1", "−1"], "r²SCAN": ["+3", "+1"]}, "passivated": {"HSE06": ["+1"], "HISS": ["+1", "−1"], "TASK": ["+1", "−1"], "r²SCAN": ["+1"]}}, "charge_transition_levels_eV": {"bare": {"+3/+2, which are never the lowest together in HSE06": {"HSE06": 2.79, "HISS": 3.3, "TASK": 2.34, "r²SCAN": 2.1}, "+3/+1": {"HSE06": 2.12, "HISS": 2.62, "TASK": 1.69, "r²SCAN": 1.5}, "+2/+1, which are never the lowest together in HSE06": {"HSE06": 1.45, "HISS": 1.95, "TASK": 1.03, "r²SCAN": 0.91}, "+1/0, which are never the lowest together in HSE06": {"HSE06": 4.08, "HISS": 4.69, "TASK": 3.75, "r²SCAN": 3.46}, "+1/−1": {"HSE06": 3.71, "HISS": 4.28, "TASK": 3.37, "r²SCAN": 3.12}, "0/−1, which are never the lowest together in HSE06": {"HSE06": 3.33, "HISS": 3.88, "TASK": 2.98, "r²SCAN": 2.78}, "−1/−2": {"HSE06": 4.32, "HISS": 4.9, "TASK": 4.03, "r²SCAN": 3.65}, "−2/−3": {"HSE06": 4.36, "HISS": 4.94, "TASK": 4.02, "r²SCAN": 3.78}}, "passivated": {"+1/0, which are never the lowest together in HSE06": {"HSE06": 4.1, "HISS": 4.71, "TASK": 4.04}, "+1/−1": {"HSE06": 3.83, "HISS": 4.38, "TASK": 3.61}, "0/−1, which are never the lowest together in HSE06": {"HSE06": 3.57, "HISS": 4.04, "TASK": 3.18}}}, "agreement_of_the_functionals": {"spread_of_the_binding_energy_at_mid-gap": "0.75 eV, or 11% of HSE06's binding energy", "all_give_the_reaction_with_the_elements_one_sign": true}, "bare_at_mid-gap_in_HSE06": [{"charge": "+3", "net_spin_moment_mu_B": 0, "atoms": [{"atom": "Al143", "bonds_angstrom": {"O158": 1.802, "N125": 1.873, "N129": 1.892, "O155": 1.925}, "bond_angles_degrees": [99.3, 107.4, 108.5, 109.1, 114.1, 117.5], "iao_charge": 1.2, "iao_charge_in_the_clean_stack": 1.15}, {"atom": "Ga140", "bonds_angstrom": {"N127": 1.9, "O152": 1.907, "N126": 1.917, "O155": 2.025}, "bond_angles_degrees": [93.1, 98.8, 107.1, 112.7, 112.9, 130.6], "iao_charge": 1.0, "iao_charge_in_the_clean_stack": 0.94}, {"atom": "Ga137", "bonds_angstrom": {"N121": 1.907, "N123": 1.91, "O181": 2.016, "O155": 2.025}, "bond_angles_degrees": [103.4, 105.1, 106.6, 107.0, 116.4, 118.9], "iao_charge": 0.99, "iao_charge_in_the_clean_stack": 0.92}, {"atom": "Ga107", "bonds_angstrom": {"N98": 1.906, "N95": 1.911, "N92": 1.914, "O155": 2.136}, "bond_angles_degrees": [102.2, 105.3, 107.4, 111.8, 113.4, 115.6], "iao_charge": 0.9, "iao_charge_in_the_clean_stack": 0.85}, {"atom": "O152", "bonds_angstrom": {"Al213": 1.813, "Al279": 1.854, "Ga140": 1.907}, "bond_angles_degrees": [93.5, 115.9, 147.7], "iao_charge": -0.84, "iao_charge_in_the_clean_stack": -0.83}, {"atom": "Al196", "bonds_angstrom": {"O153": 1.769, "O163": 1.791, "O234": 1.852, "O181": 1.863}, "bond_angles_degrees": [82.7, 96.2, 107.6, 109.5, 118.9, 137.9], "iao_charge": 1.39, "iao_charge_in_the_clean_stack": 1.34}, {"atom": "O155", "bonds_angstrom": {"Al143": 1.925, "Ga137": 2.025, "Ga140": 2.025, "Ga107": 2.136}, "bond_angles_degrees": [103.3, 107.2, 107.4, 109.9, 112.0, 116.1], "iao_charge": -0.73, "iao_charge_in_the_clean_stack": -0.85}, {"atom": "Al213", "bonds_angstrom": {"O212": 1.783, "O238": 1.789, "O181": 1.806, "O152": 1.813}, "bond_angles_degrees": [92.0, 107.4, 108.8, 110.8, 118.3, 119.3], "iao_charge": 1.33, "iao_charge_in_the_clean_stack": 1.33}], "distances_across_the_defect_angstrom": {"Ga140–Ga107": 3.26, "Ga140–Ga137": 3.26, "Al143–Ga140": 3.28, "Al143–Ga107": 3.33, "Ga137–Ga107": 3.35, "Al143–Ga137": 3.35}, "new_bonds_angstrom": {"Ga107–O155": 2.14, "Ga137–O155": 2.02, "Ga137–O181": 2.02, "Ga140–O152": 1.91, "Al143–O155": 1.93, "O152–Al279": 1.85, "O181–Al213": 1.81}, "broken_bonds_angstrom": {"Ga137–O152": 3.13, "O152–Al196": 4.64, "O155–Al213": 3.7, "O155–Al279": 4.58, "Al173–O263": 2.46, "O181–Al209": 4.66, "O181–Al252": 4.04, "Al182–O239": 2.9, "Al226–O260": 2.88}, "largest_move_of_a_host_atom_angstrom": {"within 5 Å": 2.94, "beyond": 0.69}, "included_correction_for_periodic_images_eV": 1.13}], "passivated_in_HSE06": [{"charge": "+1", "net_spin_moment_mu_B": 0, "atoms": [{"atom": "O286", "bonds_angstrom": {"Al143": 1.928, "Ga140": 2.037, "Ga137": 2.04, "Ga107": 2.094}, "bond_angles_degrees": [104.9, 106.5, 107.4, 110.2, 112.5, 114.7], "iao_charge": -0.73}], "new_bonds_angstrom": {"Ga107–O286": 2.09, "Ga137–O286": 2.04, "Ga140–O286": 2.04, "Al143–O286": 1.93}, "largest_move_of_a_host_atom_angstrom": {"within 5 Å": 0.12, "beyond": 0.07}, "included_correction_for_periodic_images_eV": 0.13, "near_atoms_angstrom": {"O286": [0.1, 0.04, -0.42], "Al143": [-0.27, -1.74, 0.21], "Ga137": [-1.24, 1.45, 0.2], "Ga140": [1.94, 0.7, 0.15], "O158": [-0.21, -1.49, 1.97], "Ga107": [0.14, 0.08, -2.51], "O155": [1.44, 1.18, 1.91], "O152": [-1.4, 1.58, 2.09], "N125": [-1.96, -2.26, -0.41], "N121": [-2.95, 0.83, -0.41], "N129": [1.03, -2.88, -0.54], "N123": [-0.6, 3.13, -0.51], "N126": [3.18, -0.63, -0.45], "Al213": [0.05, 1.31, 3.09], "N127": [2.34, 2.43, -0.54], "N92": [-1.2, 1.38, -2.96], "Ga136": [-3.33, -1.04, 0.29]}}, {"charge": "0", "net_spin_moment_mu_B": 1, "atoms": [{"atom": "O286", "bonds_angstrom": {"Al143": 1.828, "Ga137": 1.911, "Ga140": 1.972}, "bond_angles_degrees": [110.1, 118.7, 126.8], "iao_charge": -0.77}, {"atom": "Ga107", "bonds_angstrom": {"N95": 1.962, "N98": 1.97, "N92": 1.979}, "bond_angles_degrees": [109.9, 110.2, 112.2], "iao_charge": 0.65, "iao_charge_in_the_clean_stack": 0.85}], "new_bonds_angstrom": {"Ga137–O286": 1.91, "Ga140–O286": 1.97, "Al143–O286": 1.83}, "largest_move_of_a_host_atom_angstrom": {"within 5 Å": 0.16, "beyond": 0.07}, "hirshfeld_spins": {"Ga107": 0.27, "O286": 0.12, "N95": 0.08, "Ga140": 0.07}, "hyperfine_couplings_MHz": [{"atom": "Ga107", "isotope": "Ga-69", "isotropic": 2155.7, "principal_values": [2087.7, 2091.1, 2288.2]}, {"atom": "O286", "isotope": "O-17", "isotropic": -283.0, "principal_values": [-314.9, -267.7, -266.5]}, {"atom": "Ga140", "isotope": "Ga-69", "isotropic": 252.4, "principal_values": [241.9, 244.3, 271.1]}, {"atom": "N95", "isotope": "N-14", "isotropic": 55.0, "principal_values": [51.4, 51.6, 62.1]}], "localised_orbitals": [{"eV": 3.25, "spin": "up", "filling": 1.0, "share_on_the_near_atoms": 0.66, "largest_shares": {"Ga107": 0.27, "O286": 0.14, "N95": 0.09, "N92": 0.06}}], "included_correction_for_periodic_images_eV": 0.0}, {"charge": "−1", "net_spin_moment_mu_B": 0, "atoms": [{"atom": "O286", "bonds_angstrom": {"Al143": 1.757, "Ga137": 1.833, "Ga140": 2.109}, "bond_angles_degrees": [101.4, 112.8, 141.6], "iao_charge": -0.83}], "new_bonds_angstrom": {"Ga107–Ga140": 2.59, "Ga137–O286": 1.83, "Ga140–O286": 2.11, "Al143–O286": 1.76}, "largest_move_of_a_host_atom_angstrom": {"within 5 Å": 0.45, "beyond": 0.1}, "localised_orbitals": [{"eV": 2.48, "spin": "both", "filling": 1.0, "share_on_the_near_atoms": 0.61, "largest_shares": {"Ga107": 0.26, "Ga140": 0.16, "O286": 0.15, "N95": 0.1}}], "included_correction_for_periodic_images_eV": 0.12}], "charges_tried_and_not_held_with_the_passivant": {"r²SCAN": {"0": "an electron lay in the stack's own empty states, wholly or in part"}}, "run_times": ["r²SCAN relaxation in our DFT code, 51 runs (284 to 285 atoms): 55 to 1,274 s each on 16 vCPUs (AMD EPYC, Intel Xeon, Intel Xeon 6975P-C).", "search of the defect's forms with the learned potential PET-MAD, 4 runs (284 to 285 atoms): 225 to 364 s each on 16 vCPUs (AMD EPYC, Intel Xeon).", "r²SCAN single point with a search for lower states in our DFT code, 9 runs (284 to 285 atoms): 111 to 306 s each on 16 vCPUs (AMD EPYC, Intel Xeon).", "r²SCAN rough single points on the proposed forms in our DFT code, 6 runs (284 to 285 atoms): 91 to 163 s each on 16 vCPUs (AMD EPYC, Intel Xeon).", "relaxations with a learned potential, and not DFT, 16 runs (284 to 285 atoms): 7 to 21 s each on one shared H100.", "HSE06 relaxation in our DFT code, 4 runs (285 atoms): 322 to 811 s each on 16 vCPUs (AMD EPYC, Intel Xeon).", "HSE06 single point with a search for lower states in our DFT code, 8 runs (284 to 285 atoms): 33 to 64 s each on one H200.", "HSE06 relaxation in our DFT code, 7 runs (284 atoms): 13 to 27 s each on one H200.", "HSE06 relaxation in our DFT code, 3 runs (285 atoms): 569 to 1,499 s each on 32 vCPUs (AMD EPYC, Intel Xeon).", "HSE06 single point with a search for lower states in our DFT code, 3 runs (285 atoms): 1,123 to 1,801 s each on 32 vCPUs (AMD EPYC, Intel Xeon).", "r²SCAN relaxation in our DFT code, 7 runs (284 to 285 atoms): 10 to 30 s each on one H100.", "r²SCAN single point with a search for lower states in our DFT code, 3 runs (284 to 285 atoms): 14 to 21 s each on one H100.", "HSE06 relaxation in our DFT code, 3 runs (284 to 285 atoms): 18 to 37 s each on one H100.", "HSE06 single point with a search for lower states in our DFT code, 3 runs (284 to 285 atoms): 36 to 74 s each on one H100.", "HISS single point with a search for lower states in our DFT code (284 atoms): 68 s on one H100.", "HISS single point with a search for lower states in our DFT code, 7 runs (284 to 285 atoms): 48 to 80 s each on one H200.", "TASK single point with a search for lower states in our DFT code (284 atoms): 15 s on one H100.", "TASK single point with a search for lower states in our DFT code, 10 runs (284 to 285 atoms): 141 to 421 s each on 16 vCPUs (AMD EPYC, Intel Xeon).", "HISS single point with a search for lower states in our DFT code, 3 runs (285 atoms): 784 to 1,795 s each on 32 vCPUs (AMD EPYC, AMD EPYC 9755)."]}